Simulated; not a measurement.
{"formula": "RbPtF6", "space_group": "P-1", "property": "band gap", "method": {"name": "HSE06, without phonons or spin–orbit coupling", "program": "dft", "known_error": "In our one test on a magnet of a 4d or 5d metal HSE06's gap was about 2 eV wider than the measured one, and in 44 magnetic insulators of 3d metals it missed by 0.7 eV on average."}, "notes": ["The least direct gap is taken within one spin.", "HSE06's band edges were sought on its k-mesh, at points where the ground state's bands lie at or near their edges, and where its own levels pointed to a narrower gap. So a place that symmetry doesn't fix is usually taken from those bands, and is only rough.", "HSE06 with spin–orbit coupling isn't set up here for magnets.", "Spin–orbit coupling, which is left out, may change this gap.", "Coordinates of k are in the reciprocal axes of the conventional cell.", "The remaining notes are on the crystal's structure and ground state.", "The ground state's two gaps alone don't show whether spin–orbit coupling has inverted the bands.", "The magnetic orders were compared without spin–orbit coupling, which is strong on Pt, and can change which is lowest.", "r²SCAN can choose the wrong magnetic order, or give one to a crystal that really has none."], "values": {"band_gap_eV": 1.53, "gap_type": "indirect", "valence_top_at": "zone-boundary point k = (0.5, −0.5, 0.5)", "conduction_bottom_at": "Γ", "least_direct_gap_eV": 1.58, "least_direct_gap_at": "near k = (0.16, −0.2, 0.5)", "band_gap_with_spin_orbit_eV": null, "sizes_of_the_largest_moments_within_atomic_spheres_μB": {"Pt": 0.44, "F": 0.1}}, "structure": {"cell": {"a": 4.96, "b": 5.032, "c": 5.157, "alpha": 97.63, "beta": 96.54, "gamma": 97.57}, "sites": [["Rb", "1a", 0, 0, 0], ["Pt", "1h", 0.5, 0.5, 0.5], ["F", "2i", 0.1809, 0.5794, 0.3078], ["F", "2i", 0.2938, 0.183, 0.5729], ["F", "2i", 0.4253, 0.709, 0.8169]], "relaxed_in": "r²SCAN", "starting_structure": "a calculated one, made by putting other elements into a structure from the Materials Project or the Crystallography Open Database and relaxing it with the learned potential PET-OMat"}, "ground_state": {"method": "r²SCAN", "program": "dft", "energy_above_hull_meV_per_atom": 0, "band_gap_eV": 0.07, "band_gap_with_spin_orbit_eV": 0.2, "magnetic_order": "ferromagnetic"}, "notes_on_the_results": {"notes": ["Both edges belong to the minority spin.", "The remaining notes are on the crystal's structure and ground state.", "The crystal's relaxation began in space group R-3m with 8 atoms in the primitive cell, and didn't keep that symmetry.", "Spin–orbit coupling takes the ground state's largest spin moment from 0.39 to 0.20 μB."]}, "run_times": {"this_property": ["HSE06 single point with band energies, 2 runs (8 atoms, 60 k-points, spin-polarised): 34 s (bands at 14 k-points) and 47 s (bands at 10 k-points) on 16 vCPUs (Intel Xeon)."]}}